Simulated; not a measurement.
{"formula": "PtSnS", "space_group": "Pca2_1", "property": "elastic stiffness", "method": {"name": "r²SCAN, from the stresses under strains of about 1% with the atoms relaxed, at 0 K", "program": "dft", "known_error": "In our tests of r²SCAN on semiconductors and insulators without moments, the bulk modulus was typically 6% from the measured one (167 crystals), and the shear modulus 4%, mostly too high (57)."}, "notes": ["The constants are the independent ones, in Voigt's notation, with x along a and y in the plane of a and b.", "The first three moduli are a polycrystal's, as Hill's means of Reuss's and Voigt's bounds, and they give the sound speeds and the Debye temperature. The hydrostatic bulk modulus is a single crystal's, in the limit of zero pressure. The minimum conductivity is Cahill's estimate of what vibrations alone would carry in the same solid fully disordered, at high temperature, and isn't the crystal's.", "An elastically stable crystal can still have unstable vibrations.", "The values leave out spin–orbit coupling."], "structure": {"cell": {"a": 6.165, "b": 6.174, "c": 6.144}, "sites": [["Pt", "4a", 0.0072, 0.2359, 0], ["Sn", "4a", 0.1163, 0.6334, 0.1131], ["S", "4a", 0.1196, 0.1277, 0.3787]], "relaxed_in": "r²SCAN", "starting_structure": "a calculated one from the Open Quantum Materials Database"}, "values": {"bulk_modulus_GPa": 126, "shear_modulus_GPa": 67.6, "young_modulus_GPa": 172, "poisson_ratio": 0.27, "elastically_stable": true, "elastic_constants_GPa": {"C11": 238, "C12": 70.8, "C13": 67.9, "C22": 248, "C23": 66.7, "C33": 239, "C44": 57.4, "C55": 56.0, "C66": 58.6}, "density_g_per_cm3": 9.82, "hydrostatic_bulk_modulus_GPa": 126, "bulk_modulus_bounds_GPa": [126, 126], "shear_modulus_bounds_GPa": [66.2, 69.0], "universal_anisotropy_index": 0.21, "bulk_over_shear_modulus": 1.87, "young_moduli_along_x_y_z_GPa": [207, 217, 210], "linear_compressibilities_along_x_y_z_per_TPa": [2.68, 2.53, 2.72], "longitudinal_sound_speed_km_per_s": 4.69, "transverse_sound_speed_km_per_s": 2.62, "mean_sound_speed_km_per_s": 2.92, "debye_temperature_K": 323, "minimum_lattice_thermal_conductivity_W_per_m_K": 0.76}, "measured": ["Measured on PtSnS (orthorhombic): density 10.06 g/cm³ (X-ray density)."], "ground_state": {"method": "r²SCAN", "program": "dft", "energy_above_hull_meV_per_atom": 0, "magnetic_order": "none"}, "notes_on_the_results": {"notes": ["The remaining notes are on the crystal's structure and ground state.", "At its size, the gap in r²SCAN is typically 20 to 40% too narrow, by our tests, and can be under half the real one."]}, "run_times": {"this_property": ["r²SCAN relaxation in a fixed cell for the elastic constants, 6 runs (12 atoms, 250 k-points): from 31 s (4 steps) to 43 s (5 steps) on 16 vCPUs (AMD EPYC), summing to 3.6 min."]}}